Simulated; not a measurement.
{"formula": "Y6Al2SiS14", "space_group": "P3", "property": "refractive index and optical absorption", "method": {"name": "r²SCAN by independent particles, moved to HSE06's gap, without excitons, local fields, phonons or spin–orbit coupling", "program": "dft", "known_error": "In our tests on 54 crystals with direct gaps over 1.2 eV, it missed the refractive index measured below the gap by 3% on average, while Abbe numbers were about a quarter too high, and absorption near the edge was often only half the measured."}, "notes": ["The onsets share the error of HSE06's gap. In our tests on 150 semiconductors to which it gave 1 to 4 eV, HSE06 missed the measured gap by 0.3 eV on average, and was up to about 1 eV too narrow in ionic ones.", "Coordinates of k are in the reciprocal axes of the conventional cell.", "The remaining notes are on the crystal's structure and ground state.", "The gap in r²SCAN is typically 20 to 30% too narrow, by our tests."], "structure": {"cell": {"a": 9.699, "c": 5.924}, "sites": [["Y", "3d", 0.1132, 0.2986, 0], ["Y", "3d", 0.4729, 0.4383, 0.513], ["Al", "1a", 0, 0, 0.5845], ["Al", "1b", "1/3", "2/3", 0.6898], ["Si", "1c", "2/3", "1/3", 0.0895], ["S", "1a", 0, 0, 0.2114], ["S", "1c", "2/3", "1/3", 0.7319], ["S", "3d", 0.0981, 0.5684, 0.9243], ["S", "3d", 0.1862, 0.4243, 0.4586], ["S", "3d", 0.2417, 0.146, 0.7403], ["S", "3d", 0.4373, 0.1893, 0.2344]], "relaxed_in": "r²SCAN", "starting_structure": "a calculated one from the Materials Project"}, "values": {"refractive_index_at_long_wavelengths": 2.49, "electronic_permittivity": 6.18, "refractive_index_at_589_nm": 2.61, "refractive_index_at_589_nm_by_polarisation": {"across c": 2.62, "along c": 2.6}, "birefringence_at_long_wavelengths": 0.015, "birefringence_at_589_nm": 0.016, "abbe_number": 16, "onset_of_direct_absorption_at_1_per_μm_eV": 3.6, "onset_above_band_gap_eV": 0.17, "onset_of_direct_absorption_at_10_per_μm_eV": 4.03, "direct_absorption_at_589_nm_per_μm": 0, "efficiency_of_an_ideal_solar_cell_0.5_μm_thick_by_direct_absorption_percent": 0.8}, "ground_state": {"method": "r²SCAN", "program": "dft", "energy_above_hull_meV_per_atom": 5, "magnetic_order": "none"}, "notes_on_the_results": {"notes": ["Every transition is moved up by 0.59 eV, which makes the least direct gap 3.59 eV, as in HSE06. The band gap in HSE06 is 3.43 eV, and without phonons nothing is absorbed between the two.", "The transition across r²SCAN's least direct gap, at a point near k = (0.67, −0.33, 0.03), is weak: its Kane energy 2|p|²/m is 0.45 eV, as a mean over polarisations (0.68 across c and 0.00 along c). The first transition at that point whose mean Kane energy is 1 eV or more lies 0.96 eV higher.", "The polarisations' onsets lie close together: their spread, from where one reaches 1 per μm to where all do, is 0.05 eV.", "Up to 11 eV, the mean ε₂, smoothed, has a peak of 10 at 6.2 eV."]}, "run_times": {"this_property": ["HSE06 single point with band energies (23 atoms, 24 k-points, bands at 4 k-points): 61 s on 16 vCPUs (AMD EPYC).", "r²SCAN single point with independent-particle optics, 2 runs (23 atoms, 36 k-points): 46 s (1 k-point for the optics, 73 empty bands) and 12 min (122 empty bands) on 4 vCPUs (AMD EPYC).", "Together these used 68 vCPU-minutes."]}}